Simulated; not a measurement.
{"formula": "PdAu2Sb6", "space_group": "P-31m", "property": "orbital make-up of the electronic states", "method": {"name": "r²SCAN+rVV10, with Löwdin's projections of the states", "program": "our DFT code", "known_error": "In our tests on 61 crystals, our DFT code and VASP agreed within 0.05 eV on a centre and 1 point on a share nine times in ten, but another choice of orbitals often changes a share by 10 to 60% of itself, and typically moves a centre by 0.1 eV, or by 0.3 for an early metal's d and 0.7 for a metal's p."}, "notes": ["Our DFT code projects the states on free atoms' orbitals, made orthogonal by Löwdin's method, and our own script averages over energy, so counts and shares are approximate.", "A shell's centre is the mean energy of the middle 80% of its filled states, over all its element's atoms, and its marks are the means around their 10% and 90% points. Its count includes its share of the bonds, so a formally empty shell has one too.", "Energies are from the Fermi level, and states are counted down to −12 eV, or −17 for Sb 5s and Sb 5p. A shell may have gaps between its marks, so its centre is a mean and needn't be a level. Weight in a distant band can pull a mark far out, and the centre too.", "Densities of states are of both spins, and are converged to about 5%, except beside narrow peaks and in dips. Those at the Fermi level are averaged over about 0.1 eV, so beside a steep edge they take in its tail.", "The rest of the states lies in shells that aren't named, such as most elements' outer s, or in no orbital, as between the atoms. Most metals' empty p shells aren't projected on, so their neighbours' counts and shares take in part of that weight.", "These states are calculated without spin–orbit coupling, which would split Au 5d and Sb 5p."], "structure": {"cell": {"a": 7, "c": 5.388}, "sites": [["Pd", "1a", 0, 0, 0], ["Au", "2d", "1/3", "2/3", 0.5], ["Sb", "6k", 0.3574, 0, 0.2027]], "relaxed_in": "r²SCAN+rVV10", "starting_structure": "a calculated one from the Alexandria database"}, "values": {"filled_shells": {"Pd 4d": {"electrons_per_atom": 9.3, "centre_eV": -3.68, "lower_mark_eV": -5.4, "upper_mark_eV": -2.2}, "Au 5d": {"electrons_per_atom": 9.5, "centre_eV": -5.55, "lower_mark_eV": -6.7, "upper_mark_eV": -4.1}, "Sb 5s": {"electrons_per_atom": 1.8, "centre_eV": -9.41, "lower_mark_eV": -11.7, "upper_mark_eV": -3.3}, "Sb 5p": {"electrons_per_atom": 3.3, "centre_eV": -3.42, "lower_mark_eV": -7.3, "upper_mark_eV": -0.8}}, "states_at_the_fermi_level_per_eV_per_atom": 0.37, "mean_states_per_eV_per_atom_in_ranges_from_the_fermi_level": {"−1.5 to 0 eV": 0.43, "−0.3 to 0 eV": 0.37, "0 to 0.3 eV": 0.39, "0 to 1.5 eV": 0.43}, "shares_at_the_fermi_level_percent": {"Sb 5p": 67, "Sb 5s": 11, "Au 5d": 8, "Pd 4d": 7, "the rest": 7}, "states_at_the_fermi_level_per_eV_per_atom_of_its_element": {"Pd 4d": 0.24, "Au 5d": 0.14, "Sb 5s": 0.06, "Sb 5p": 0.37}}, "ground_state": {"method": "r²SCAN+rVV10", "program": "our DFT code", "energy_above_hull_meV_per_atom": 68, "magnetic_order": "none"}, "notes_on_the_results": {"notes": ["Within 1.5 eV of the Fermi level the density of states, per eV and atom and averaged over about 0.1 eV, is highest (0.54) at +0.75 eV. Within 1.5 eV of the Fermi level it is lowest (0.31) at +0.50 eV."]}, "run_times": {"this_property": ["Our DFT code, r²SCAN+rVV10 single point with density of states (9 atoms, 252 k-points, 1,452-point k-mesh for the density of states): 16 s on 16 vCPUs (AMD EPYC)."]}}